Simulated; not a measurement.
{"formula": "C4H8ClLiO2", "space_group": "P2_12_12_1", "property": "piezoelectric response", "method": {"name": "r²SCAN+rVV10, from the Berry phases and stresses of strained cells, the Born charges and the vibrations at Γ, at 0 K, with the response to a field in r²SCAN", "program": "dft", "known_error": "In our tests of r²SCAN on three crystals like wurtzite, d₃₃ was 2 to 20% from the measured one, and a soft crystal's coefficients, or those whose electrons' and atoms' parts largely cancel, can be much further off."}, "notes": ["The H nuclei's zero-point motion is left out, and can change the response greatly where a hydrogen bond is short or a group of atoms turns easily.", "The coefficients are the independent ones of one domain, in Voigt's notation, with x along a and y in the plane of a and b. e is for a held strain, and d for a free crystal. Both change sign in the inverted crystal.", "The remaining notes are on the crystal's structure and ground state.", "The gap in r²SCAN+rVV10 is typically 20 to 30% too narrow, by our tests."], "caution": "Some of these results are doubtful; see the notes after them.", "structure": {"cell": {"a": 7.114, "b": 7.437, "c": 11.359}, "sites": [["Li", "4a", 0.1393, 0.1226, 0.0366], ["H", "4a", -0.0037, 0.0333, 0.4706], ["H", "4a", 0.0391, 0.3333, 0.6042], ["H", "4a", 0.033, 0.8536, 0.6781], ["H", "4a", 0.0441, 0.2429, 0.4002], ["H", "4a", 0.0775, 0.5253, 0.2468], ["H", "4a", 0.0791, 0.0583, 0.7555], ["H", "4a", 0.0978, 0.8663, 0.2964], ["H", "4a", 0.1465, 0.6819, 0.8555], ["C", "4a", 0.0647, 0.0097, 0.2878], ["C", "4a", 0.0844, 0.1008, 0.4059], ["C", "4a", 0.1043, 0.8233, 0.8623], ["C", "4a", 0.1209, 0.9172, 0.7451], ["O", "4a", 0.1894, 0.0897, 0.2033], ["O", "4a", 0.2245, 0.9092, 0.9466], ["Cl", "4a", 0.1827, 0.6298, 0.4813]], "relaxed_in": "r²SCAN+rVV10", "starting_structure": "a measured one from the Crystallography Open Database"}, "values": {"largest_longitudinal_e_C_per_m2": 0.0, "largest_longitudinal_d_pC_per_N": 0.2, "largest_shear_d_pC_per_N": null, "size_of_hydrostatic_d_pC_per_N": 0.0, "largest_longitudinal_g_mV_m_per_N": null, "largest_thickness_coupling_k2_percent": 0.0, "largest_shear_thickness_coupling_k2_percent": 0.0, "largest_clamped_film_e31f_C_per_m2": 0.01, "largest_harvesting_figure_GPa": 0.0, "e_C_per_m2": {"e14": 0.0, "e25": 0.0, "e36": -0.01}, "d_pC_per_N": null, "elastic_constants_GPa": {"C11": 19.9, "C12": 9.5, "C13": 11.7, "C22": 15.7, "C23": 10.4, "C33": 33.8, "C44": 10.1, "C55": 10.3, "C66": 6.7}}, "ground_state": {"method": "r²SCAN+rVV10", "program": "dft", "energy_above_hull_meV_per_atom": 194, "magnetic_order": "none"}, "notes_on_the_results": {"notes": ["Strain coefficients, for a free crystal, as calculated but too unsure to count: d₁₄ = 0.2, d₂₅ = 0.1 and d₃₆ = −1.4 pC/N.", "The longitudinal e is largest in size along (x, y, z) = (0.58, 0.58, 0.58), at 0.00 C/m². Of that, 0.00 comes from the electrons with the atoms held, and 0.00 from the atoms' shifts.", "A plate's most nearly longitudinal thickness vibration has a coupling k² of under 0.1%, however the plate is cut. A shear thickness vibration's k² is under 0.1% in any cut.", "In a film that its substrate holds in the plane, the transverse coefficient e₃₁,f, which is the charge on its faces for a stretch in the plane, is up to 0.01 C/m² in size, with the film's normal along c. The harvesting figure e₃₁,f²/ε is under 0.1 GPa.", "The strain coefficients d are too unsure to count one by one, since together they would change by more than a quarter with C₁₁, C₂₂, … C₆₆ each 1 GPa stiffer and the vibrations stiffer by their likely error. Most of that change comes from the vibrations, the lowest of which is at 46 cm⁻¹. So stiffened, a plate's largest voltage coefficient g would be 15.8 mV m/N and the largest shear coefficient would be 2.4 pC/N. The largest longitudinal d is less sensitive, and is 0.2 pC/N in size, with the field along (x, y, z) = (0.58, 0.58, 0.58). The crystal isn't polar, so an equal pressure on all sides gives no polarisation.", "No total e here reaches 0.1 C/m², and two programs' values can differ by 0.02 C/m², so e and the figures that follow from it are rough.", "Those oversensitive figures came out as follows: a plate's largest g 6.9 mV m/N and the largest shear coefficient 1.4 pC/N.", "The lowest vibration at Γ, at 46 cm⁻¹, is too near zero to tell whether the crystal would distort."]}, "run_times": {"this_property": ["r²SCAN+rVV10 finite-difference Γ-point phonons with their ground state (64 atoms, 18 k-points): 14 min on 16 vCPUs (Intel Xeon).", "r²SCAN DFPT permittivity and Born charges with their ground state (64 atoms, 18 k-points, further k-points of its own for the field's response): 13 s on 16 vCPUs (AMD EPYC).", "r²SCAN+rVV10 single point with Berry-phase polarisation, 7 runs (64 atoms, 48 k-points): 9 to 28 s each on 16 vCPUs, summing to 2.0 min.", "Together these used 4.4 vCPU-hours."]}}